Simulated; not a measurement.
{"subject": "Diffusion of one Ru adatom at a B step (with a triangular microfacet), with Bi in every third site of its edge, of Ru(0001)", "series": ["Ru adatoms at a B step (with a triangular microfacet) of Ru(0001), with a solute in its edge, in which the solute changes"], "substrate": "The cell has BiRu₁₀₇ and one adatom, in 8.07 × 19.12 Å at 90°, and is 24.6 Å high. It was cut from the hcp crystal (a = 2.691 Å in PBEsol, and r²SCAN+rVV10's c/a of 1.577), with close-packed rows along x, and its lowest 54 atoms are held. The slab is the vicinal (1 0 -1 8) face, whose straight steps have no kinks and lie only four or five rows apart. The added element's arrangement is a chosen model, and wasn't compared with others, such as mixed, clustered or misfitted ones. The clean slab was relaxed in each semilocal method, also from one random shake, which found nothing lower by over 0.02 eV. No other reconstruction was tried, whatever the real face does.", "method": {"PBEsol": "Plane-wave PAW in the DFT code, with a cutoff of 420 eV (the middle of a smooth one), 4 × 2 k-points shifted off Γ, Gaussian smearing of 0.15 eV extrapolated to zero, and a dipole correction. Spin is collinear, with a free moment. Each site and saddle is converged to 0.03 eV/Å on DFT's own forces, and each saddle's DFT curvature along its path is negative or nearly zero, unless a doubt says otherwise. Forces had an SCF tolerance of 1e-6 eV an atom, which is looser than the default. Each energy had the default, and the program's search for lower electronic states. In a magnetic slab that search keeps the order of the slab's moments.", "r²SCAN+rVV10": "Converged in the same way at its own lattice constant (+0.2%), with a cutoff of 450 eV. Its points began at PBEsol's, and it had no search of its own for other sites or paths.", "RPBE": "Converged in the same way at its own lattice constant (+1.6%), with a cutoff of 420 eV. Its points began at PBEsol's, and it had no search of its own for other sites or paths.", "search": "The learned potential PET-MAD-S v1.6.0 and then PET-OMAD-S v1.0.0, corrected to this case's 58 PBEsol points, proposed the structures. From 33 unlike places it found 15 sites and traced 11 paths between sites, and 4 exchanges with one surface atom, of which DFT followed the lowest if it came within about 0.6 eV of the hops. Every energy here is DFT's, but which sites a saddle joins, and the stability of each point in other directions, rest on that corrected potential.", "left_out": "The energies have no zero-point or thermal part, and no spin–orbit coupling. The cell is neutral, and the surface has no defects but those named."}, "known_errors": ["Against 5 measured barriers along steps, r²SCAN+rVV10's median error is 35% (0.27 eV), and against 10 measured Ehrlich–Schwoebel barriers it is 0.15 eV (120% of their mean size), with 0.68 eV the worst. PBEsol's are 39% and 136%, and RPBE's 30% and 98%. Always guessing the median measured value would err by 18% and 0.05 eV (44%), so both miss our marks. It was noticed afterwards that one measured descent probably counts from a trap at the step's brink. Counted so, r²SCAN+rVV10's median error falls to 0.10 eV (85%), which still misses. Real steps have kinks, at which descent can be easier. On flat faces, mostly of metals, r²SCAN+rVV10's barriers have a median error of 26% against 87 measurements, which misses our mark of 20%.", "Against 26 measured adsorption energies of metal atoms, nearly all on metals, r²SCAN+rVV10's median error is 26% (0.53 eV; always guessing the measured median gives 15%), and it binds too strongly in 21. That misses our mark of 10%.", "A harder search from other starts, begun on another potential, was made for 7 random cases of this sort (1 slower one had not ended, and may do worse). It changed none of 27 barriers by over 0.03 eV, and 1 more had a value in only one of the searches. Rearranged structures are only met by chance, and it met one over 0.1 eV below the usual search's lowest in none of those cases.", "In 4 random cases at steps, one more layer with a finer k-mesh and more vacuum changed barriers by a mean of 0.02 eV (4% of their mean size) and at most 0.05 eV, and adsorption energies by a mean of 0.01 eV (1% or less of their mean size) and at most 0.01 eV. It changed one case's Ehrlich–Schwoebel barriers by more, from +0.09 to -0.06 eV by a hop, and from -0.07 to -0.16 by exchange. Wider terraces weren't tried. "], "meanings": "An adsorption energy is from the clean slab and the free atom, and is negative where the atom binds. The terrace's hop runs along the step, between the first and second rows behind the edge's own. A barrier for descending counts from the lowest site at the brink, or from the terrace's if the brink has none. An Ehrlich–Schwoebel barrier is the descent's saddle less that of the terrace's hop. In an exchange the adatom takes the place of an atom of the edge, and pushes it out to the step's foot. Exchange on the terrace and along the foot isn't covered, though on some (100) faces it is the terrace's easier move.", "doubts": ["Some of these results are doubtful; see the notes after them."], "energies_eV": {"barrier for hopping along the step's foot": {"PBEsol": 0.975, "r²SCAN+rVV10": 0.89, "RPBE": 0.777}, "barrier for descending by a hop": {"PBEsol": 0.965, "r²SCAN+rVV10": 0.798, "RPBE": 0.748}, "barrier for descending by exchange": {"PBEsol": 0.555, "r²SCAN+rVV10": 0.544, "RPBE": 0.554}, "energy at the step's foot, from the terrace": {"PBEsol": -0.657, "r²SCAN+rVV10": -0.667, "RPBE": -0.447}, "adsorption energy at the step's foot": {"PBEsol": -6.825, "r²SCAN+rVV10": -5.817, "RPBE": -5.157}, "adsorption energy in the rearranged structure": {"PBEsol": -7.685}}, "agreement_between_methods": ["The barrier for hopping along the step's foot spans 0.198 eV among these 3 methods, or 22% of their mean size.", "The adsorption energy at the step's foot spans 1.668 eV among these 3 methods, or 28% of their mean size.", "Of descent by a hop and descent by exchange, descent by exchange is lower in PBEsol, r²SCAN+rVV10 and RPBE.", "They agree on the sign of each energy that more than one of them gives."], "sites_and_saddles_in_PBEsol": {"terrace site": {"nearest_neighbours_A": "1 Ru at 2.35, 2 Ru at 2.36", "distance_beyond_the_edge's_row_A": -3.74, "height_over_the_edge's_row_A": 1.7, "most_displaced_atom_of_the_slab": "Ru, by 0.18 Å", "adatom's_Bader_charge_e": -0.05, "adatom's_Hirshfeld_moment_muB": 0.0, "change_in_the_work_function_eV": -0.26, "atoms_around_the_adatom_A": "Ru 0.00 0.00 0.00; Ru 0.00 2.00 -1.22; Ru 1.45 -0.51 -1.79; Ru -1.45 -0.51 -1.79; Ru -2.66 1.78 -1.31; Ru 2.66 1.78 -1.31; Ru 0.00 -2.73 -2.34; Ru 0.00 0.79 -3.65"}, "saddle on the terrace": {"energy_over_the_terrace_site_eV": 0.9, "nearest_neighbours_A": "1 Ru at 2.28, 1 Ru at 2.29, 1 Ru at 2.63", "distance_beyond_the_edge's_row_A": -3.24, "height_over_the_edge's_row_A": 1.69, "most_displaced_atom_of_the_slab": "Ru, by 0.34 Å", "adatom's_Bader_charge_e": -0.06, "adatom's_Hirshfeld_moment_muB": 0.0, "change_in_the_work_function_eV": -0.25, "adatom's_rough_share_of_the_motion_along_the_path": 0.88, "atoms_around_the_adatom_A": "Ru 0.00 0.00 0.00; Ru 1.03 1.53 -1.34; Ru -0.59 -1.09 -1.93; Ru -1.82 1.36 -1.33; Ru 2.21 -0.94 -1.89; Ru -0.52 3.58 -0.92; Ru 0.86 0.31 -3.72; Ru -3.21 -0.92 -1.92; Ru 3.63 1.32 -1.44; Ru 0.86 -3.20 -2.46; Ru -0.45 2.57 -3.24; Ru -1.81 0.29 -3.75"}, "site at the brink": {"energy_over_the_terrace_site_eV": 0.459, "nearest_neighbours_A": "1 Ru at 2.33, 1 Ru at 2.38, 1 Ru at 2.40", "distance_beyond_the_edge's_row_A": -1.46, "height_over_the_edge's_row_A": 1.72, "most_displaced_atom_of_the_slab": "Ru, by 0.20 Å", "adatom's_Bader_charge_e": -0.07, "adatom's_Hirshfeld_moment_muB": 0.0, "change_in_the_work_function_eV": -0.25, "atoms_around_the_adatom_A": "Ru 0.00 0.00 0.00; Ru -1.35 -0.49 -1.84; Ru 1.52 -0.46 -1.78; Ru 0.16 1.96 -1.37; Ru -2.37 1.79 -1.33; Ru 0.15 -2.65 -2.34; Bi 2.97 1.99 -0.85; Ru 0.15 0.83 -3.67"}, "saddle of the descent by a hop": {"energy_over_the_terrace_site_eV": 1.424, "nearest_neighbours_A": "2 Ru at 2.27", "distance_beyond_the_edge's_row_A": 0.95, "height_over_the_edge's_row_A": 1.59, "most_displaced_atom_of_the_slab": "Ru, by 0.09 Å", "adatom's_Bader_charge_e": -0.03, "adatom's_Hirshfeld_moment_muB": 0.86, "cell's_moment_muB": 0.98, "change_in_the_work_function_eV": -0.25, "adatom's_rough_share_of_the_motion_along_the_path": 0.98, "atoms_around_the_adatom_A": "Ru 0.00 0.00 0.00; Ru -1.35 -0.57 -1.74; Ru 1.35 -0.57 -1.74; Ru 0.00 -2.75 -2.23; Ru 0.00 0.79 -3.51; Bi 4.04 -0.43 -1.24"}, "saddle of the descent by exchange": {"energy_over_the_terrace_site_eV": 1.014, "nearest_neighbours_A": "1 Ru at 2.32, 1 Ru at 2.36, 1 Ru at 2.41", "distance_beyond_the_edge's_row_A": -0.69, "height_over_the_edge's_row_A": 1.07, "most_displaced_atom_of_the_slab": "Ru, by 1.36 Å, with its neighbours 1 Ru at 2.32, 1 Ru at 2.40, 1 Ru at 2.55, 1 Ru at 2.66 Å", "adatom's_Bader_charge_e": -0.05, "adatom's_Hirshfeld_moment_muB": 0.0, "change_in_the_work_function_eV": -0.07, "adatom's_rough_share_of_the_motion_along_the_path": 0.55, "atoms_around_the_adatom_A": "Ru 0.00 0.00 0.00; Ru 0.36 2.21 -0.58; Ru -1.37 -1.35 -1.37; Ru 1.48 -1.29 -1.38; Ru 2.59 1.01 -0.90; Bi -2.71 1.12 -0.41; Ru 0.04 -0.03 -3.19; Ru -1.27 2.27 -2.67; Ru 1.39 2.27 -2.74; Ru 0.04 -3.55 -1.90; Ru -2.63 -0.03 -3.23"}, "site at the step's foot": {"energy_over_the_terrace_site_eV": -0.657, "nearest_neighbours_A": "2 Ru at 2.45, 1 Ru at 2.47, 2 Ru at 2.69", "distance_beyond_the_edge's_row_A": 2.44, "height_over_the_edge's_row_A": -0.17, "most_displaced_atom_of_the_slab": "Ru, by 0.10 Å", "adatom's_Bader_charge_e": -0.06, "adatom's_Hirshfeld_moment_muB": 0.0, "change_in_the_work_function_eV": -0.06, "atoms_around_the_adatom_A": "Ru 0.00 0.00 0.00; Ru 1.39 1.18 -1.63; Ru -1.40 1.18 -1.63; Ru 0.00 -1.13 -2.20; Ru 1.25 -2.36 -0.37; Ru -1.25 -2.36 -0.37; Ru 2.71 -1.07 -2.19; Ru -2.72 -1.07 -2.19; Ru 0.00 3.49 -1.20; Ru 0.00 0.90 -3.89"}, "saddle along the step's foot": {"energy_over_the_terrace_site_eV": 0.318, "nearest_neighbours_A": "1 Ru at 2.37, 1 Ru at 2.60, 1 Ru at 2.63, 1 Bi at 2.67, 1 Ru at 2.71", "distance_beyond_the_edge's_row_A": 1.54, "height_over_the_edge's_row_A": -0.05, "most_displaced_atom_of_the_slab": "Bi, by 1.34 Å, with its neighbours 1 Ru at 2.67, 1 Ru at 2.71, 1 Ru at 2.79, 1 Ru at 3.06 Å", "adatom's_Bader_charge_e": -0.11, "adatom's_Hirshfeld_moment_muB": 0.0, "change_in_the_work_function_eV": -0.05, "adatom's_rough_share_of_the_motion_along_the_path": 0.69, "atoms_around_the_adatom_A": "Ru 0.00 0.00 0.00; Ru 1.00 -0.18 -2.14; Ru -1.65 -0.17 -2.01; Ru -0.36 2.05 -1.60; Bi -0.46 -2.38 1.12; Ru 2.29 -1.43 -0.32; Ru -3.04 -1.50 -0.28; Ru 2.34 2.07 -1.62; Ru -0.35 -2.46 -2.63; Ru 1.06 -3.74 -0.77; Ru -3.04 2.08 -1.62"}, "rearranged structure": {"energy_over_the_terrace_site_eV": -1.516, "nearest_neighbours_A": "1 Ru at 2.50, 1 Ru at 2.57, 1 Ru at 2.59, 1 Ru at 2.62, 1 Ru at 2.64, 1 Ru at 2.67, 1 Ru at 2.73, 1 Bi at 2.86", "distance_beyond_the_edge's_row_A": -0.02, "height_over_the_edge's_row_A": 0.02, "most_displaced_atom_of_the_slab": "Bi, by 2.65 Å, with its neighbours 3 Ru at 2.83, 1 Ru at 2.86, 1 Ru at 2.87 Å", "adatom's_Bader_charge_e": -0.1, "adatom's_Hirshfeld_moment_muB": 0.0, "change_in_the_work_function_eV": 0.01, "atoms_around_the_adatom_A": "Ru 0.00 0.00 0.00; Ru 0.02 -0.93 -2.32; Ru 1.36 -2.12 -0.50; Ru -1.34 -2.16 -0.52; Ru -1.34 1.37 -1.79; Ru 1.36 1.34 -1.83; Ru -2.67 0.00 -0.04; Ru 2.73 0.00 0.00; Bi 1.36 2.39 0.80; Ru -2.67 -0.95 -2.33; Ru 2.71 -0.93 -2.32; Ru -0.01 3.63 -1.34; Ru 0.01 1.06 -4.06"}}, "clean_surface": {"work_function_eV": {"PBEsol": 4.76, "r²SCAN+rVV10": 4.74, "RPBE": 4.47}, "largest_Hirshfeld_moment_of_an_atom_muB": {"PBEsol": 0.0, "r²SCAN+rVV10": 0.94, "RPBE": 0.0}}, "free_atom": {"moment_muB": {"PBEsol": 4.0, "r²SCAN+rVV10": 4.0, "RPBE": 4.0}}, "notes_on_the_results": {"doubts": ["The search met a structure in which the atom has gone beneath the surface, or displaced or reacted with its atoms, and which is 0.86 eV lower in PBEsol. So any barriers are those of a metastable adatom, and the barrier to that structure, which wasn't calculated, may be lower.", "In PBEsol a path between sites leads down into a rearranged structure, on the corrected potential. It wasn't counted as a hop, so the atom may well sink or react before it hops, and no rates are given.", "For the saddle on the terrace, the program warned in r²SCAN+rVV10 that a lower magnetic order may exist.", "For the terrace site, saddle on the terrace, site at the brink, saddle of the descent by exchange, site at the step's foot and saddle along the step's foot, the program warned in r²SCAN+rVV10 that it couldn't confirm the electronic state as the lowest.", "The methods give the adatom unlike spins at its lowest site, with 0.0 μB in PBEsol, 1.7 μB in r²SCAN+rVV10 and 0.0 μB in RPBE.", "The clean slab is magnetic in r²SCAN+rVV10 (up to 0.94 μB on an atom), but not in PBEsol and RPBE. That magnetism may be an error of the functional, which its values then carry."]}, "run_times": ["r²SCAN+rVV10 relaxation of a bulk metal in the DFT code (2 atoms): 12 s on 8 vCPUs (AMD EPYC).", "r²SCAN+rVV10 relaxation of a clean slab (108 atoms): 5,987 s on 16 vCPUs (AMD EPYC).", "PBEsol relaxation of a bulk metal in the DFT code (2 atoms): 8 s on 8 vCPUs (AMD EPYC).", "PBEsol relaxation of a clean slab, 2 runs (108 atoms): 244 to 1,011 s each on 16 vCPUs (AMD EPYC).", "search for sites and paths on the learned potential PET-MAD-S v1.6.0 (109 atoms): 1,239 s on 8 vCPUs (AMD EPYC).", "PBEsol single points that steer the search in the DFT code, 15 runs (109 atoms): 291 to 959 s each on 16 vCPUs (AMD EPYC, Intel Xeon).", "search for sites and paths on the learned potential PET-OMAD-S v1.0.0, corrected to the DFT points so far, 4 runs (109 atoms): 285 to 927 s each on 8 vCPUs (AMD EPYC, Intel Xeon).", "PBEsol points that settle a minimum, and its search for lower states, in the DFT code, 4 runs (109 atoms): 682 to 1,278 s each on 16 vCPUs (AMD EPYC, Intel Xeon).", "PBEsol points that settle a saddle, and its search for lower states, in the DFT code, 5 runs (109 atoms): 1,100 to 5,539 s each on 16 vCPUs (AMD EPYC, Intel Xeon).", "PBEsol single point of a clean slab, with the search for lower states, in the DFT code (108 atoms): 637 s on 16 vCPUs (AMD EPYC).", "PBEsol states of a free atom in the DFT code (1 atoms): 14 s on 8 vCPUs (AMD EPYC).", "PBEsol single points for the adatom's vibrations in the DFT code, 6 runs (109 atoms): 350 to 846 s each on 16 vCPUs (AMD EPYC, Intel Xeon).", "r²SCAN+rVV10 single point of a clean slab, with the search for lower states, in the DFT code (108 atoms): 12,571 s on 16 vCPUs (Intel Xeon 6975P-C).", "r²SCAN+rVV10 states of a free atom in the DFT code (1 atoms): 40 s on 8 vCPUs (AMD EPYC).", "r²SCAN+rVV10 points that settle a minimum, and its search for lower states, in the DFT code, 3 runs (109 atoms): 3,080 to 3,629 s each on 32 vCPUs (AMD EPYC).", "r²SCAN+rVV10 points that settle a saddle, and its search for lower states, in the DFT code, 5 runs (109 atoms): 1,765 to 6,035 s each on 32 vCPUs (AMD EPYC).", "RPBE relaxation of a bulk metal in the DFT code (2 atoms): 8 s on 8 vCPUs (AMD EPYC).", "RPBE relaxation of a clean slab, 2 runs (108 atoms): 258 to 1,414 s each on 16 vCPUs (Intel Xeon).", "RPBE single point of a clean slab, with the search for lower states, in the DFT code (108 atoms): 772 s on 16 vCPUs (AMD EPYC).", "RPBE states of a free atom in the DFT code (1 atoms): 16 s on 8 vCPUs (AMD EPYC).", "RPBE points that settle a minimum, and its search for lower states, in the DFT code, 3 runs (109 atoms): 763 to 1,810 s each on 16 vCPUs (Intel Xeon).", "RPBE points that settle a saddle, and its search for lower states, in the DFT code, 5 runs (109 atoms): 798 to 1,597 s each on 16 vCPUs (AMD EPYC, Intel Xeon)."]}